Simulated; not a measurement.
{"formula": "Mg2Pd5Pt", "space_group": "Pbam", "property": "electric field gradients and quadrupole couplings", "method": {"name": "r²SCAN", "program": "our DFT code", "known_error": "These runs use's own PAW data, which differ from the ground state's."}, "notes": ["The gradients are for atoms at rest. Vzz is the tensor's principal value of largest size. A coupling is the size of eQVzz/h, for the isotope's tabulated quadrupole moment Q (Stone, IAEA, INDC(NDS)-0833, 2021). A site's number counts its element's sites in the structure's order.", "Spin–orbit coupling is left out, which can move the gradients at and beside Pt. In our tests it moved some heavy elements' by next to nothing, and Bi's in Bi₂Se₃ by over half.", "We haven't compared a gradient at Pt with measurement, so the known error doesn't cover it."], "caution": "Some of these results are doubtful; see the notes after them.", "values": {"sites": {"Mg": {"Vzz_1e21_V_per_m2": 0.08, "asymmetry": 0.48, "isotope": "25Mg", "quadrupole_coupling_size_MHz": 0.372, "highest_NQR_line_MHz": 0.107}, "Pd1": {"Vzz_1e21_V_per_m2": -5.09, "asymmetry": 0.41, "isotope": "105Pd", "quadrupole_coupling_size_MHz": 81.3, "highest_NQR_line_MHz": 23.6}, "Pd2": {"Vzz_1e21_V_per_m2": -4.5, "asymmetry": 0.34, "isotope": "105Pd", "quadrupole_coupling_size_MHz": 71.8, "highest_NQR_line_MHz": 21.1}, "Pd3": {"Vzz_1e21_V_per_m2": -4.23, "asymmetry": 0.05, "isotope": "105Pd", "quadrupole_coupling_size_MHz": 67.5, "highest_NQR_line_MHz": 20.2}, "Pt": {"Vzz_1e21_V_per_m2": -8.23, "asymmetry": 0.16, "Vzz_axis": "at 46° to its shortest bond (to Pd)"}}}, "structure": {"cell": {"a": 5.544, "b": 11.089, "c": 3.953}, "sites": [["Mg", "4g", 0.2437, 0.1251, 0], ["Pd", "2b", 0, 0, 0.5], ["Pd", "4g", 0.2428, 0.3755, 0], ["Pd", "4h", 0.0102, 0.7496, 0.5], ["Pt", "2d", 0, 0.5, 0.5]], "relaxed_in": "r²SCAN", "starting_structure": "a calculated one from the Alexandria database"}, "ground_state": {"method": "r²SCAN", "program": "our DFT code", "energy_above_hull_meV_per_atom": 6, "magnetic_order": "none"}, "notes_on_the_results": {"notes": ["By Löwdin's projections in our DFT code, Pt's d orbitals hold 9.19 electrons, and dxy + dx²−y² − (dxz + dyz)/2 − dz² is +0.11, with z along the axis of Vzz. These counts move charge from anions to cations, so they compare only between sites with like neighbours, and to about 0.03 electron. A positive imbalance makes Vzz more positive, but uneven p orbitals, which aren't counted, often outweigh it.", "The gradient at Pd1, Pd2, Pd3 and Pt is what is left of large parts that cancel. In our repeats of gradients over 0.3 × 10²¹ V/m² that passed our other checks, our DFT code's and VASP's sizes differed by over a quarter at 3 of 36 sites of Pd.", "At Mg, Pd1, Pd2 and Pd3, a coarser mesh of k-points may change the gradient by up to a quarter, or by 0.04 × 10²¹ V/m² where it is small."]}, "run_times": {"this_property": ["Our DFT code, r²SCAN single point with electric field gradients (16 atoms, 704 k-points): 3.0 min on 4 vCPUs (Intel Xeon).", "Our DFT code, r²SCAN single point with electric field gradients on a coarser k-mesh as a check (16 atoms, 378 k-points): 33 s on 4 vCPUs (Intel Xeon).", "Our DFT code, r²SCAN single point (16 atoms, 378 k-points): 30 s on 16 vCPUs (AMD EPYC).", "Together these used 22 vCPU-minutes."]}}